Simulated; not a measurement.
{"formula": "CaVRh2", "space_group": "P4/mmm", "property": "relaxed structure and formation energy", "method": {"name": "r²SCAN", "program": "dft", "known_error": "On magnetic metals in our tests, it missed measured formation enthalpies by 0.08 eV per atom and volumes by 2% on average. Its competing phases and elements may have used any of our builds. Put on one zero, their energies agreed within 0.13 meV per atom in nine of ten, but about one magnetic run in fifty ended in another state."}, "notes": ["A learned potential took the relaxation's first steps, and DFT finished it. No distortion of lower symmetry was looked for, except any that an order of spins or orbitals brings, so the crystal may be unstable against one.", "The hull is built from a list of measured and predicted phases of these elements, in the same method. Most of those were relaxed by a learned potential and then loosely by DFT, which in a few left the potential's cell as it was.", "In our tests the cohesive energies of 22 transition metals missed by 0.4 eV per atom on average, and a compound carries its elements' errors in proportion.", "The states at the Fermi level are averaged over about 0.1 eV.", "The formation energy is relative to fcc Ca, bcc V and fcc Rh.", "Our list of phases has no other structure of this formula, so none was compared.", "r²SCAN can give a metal moments that are too large, or that the real one lacks, and can choose the wrong order."], "structure": {"cell": {"a": 3.026, "c": 7.236}, "sites": [["Ca", "1a", 0, 0, 0], ["V", "1b", 0, 0, 0.5], ["Rh", "2h", 0.5, 0.5, 0.3047]], "relaxed_in": "r²SCAN", "before_relaxation": {"source": "a calculated one from the Alexandria database", "space_group": "P4/mmm", "cell": {"a": 3.048, "c": 7.284}, "sites": [["Ca", "1a", 0, 0, 0], ["V", "1b", 0, 0, 0.5], ["Rh", "2h", 0.5, 0.5, 0.3033]]}}, "values": {"formation_energy_eV_per_atom": -0.372, "energy_above_hull_meV_per_atom": 48, "cohesive_energy_eV_per_atom": 4.78, "band_gap_eV": 0.0, "states_at_fermi_level_per_eV_per_atom": 0.43, "unenhanced_sommerfeld_coefficient_mJ_per_K2_per_mol_of_atoms": 1.01, "density_g_per_cm3": 7.44, "volume_Å3_per_atom": 16.57, "magnetic_order": "ferromagnetic", "kind_of_order_is_decided_in_this_method": true, "net_moment_μB_per_formula_unit": 0.78, "dimensions_of_bonding": 3, "is_polar": false, "nearest_neighbours_Å": {"V–Rh": 2.56, "Ca–Ca": 3.03}, "neighbours": {"Ca": "4 Ca at 3.03 Å and 8 Rh at 3.07 Å [cuboctahedron]", "V": "8 Rh at 2.56 Å and 4 V at 3.03 Å [distorted cuboctahedron]", "Rh": "4 V at 2.56 Å, 5 Rh (1 at 2.83 and 4 at 3.03 Å) and 4 Ca at 3.07 Å"}, "shortest_distances_of_other_pairs_Å": {"Ca–V": 3.62}, "lowest_mixture_of_other_formulas": [{"formula": "VRh", "space_group": "Cmmm", "share_of_atoms": 0.5, "formation_energy_eV_per_atom": -0.442, "structure_is_from": "the Materials Project"}, {"formula": "CaRh2", "space_group": "P6_3/mmc", "share_of_atoms": 0.281, "formation_energy_eV_per_atom": -0.448, "structure_is_by_analogy": true}, {"formula": "Ca5Rh2", "space_group": "C2/c", "share_of_atoms": 0.219, "formation_energy_eV_per_atom": -0.333, "structure_is_from": "Alexandria"}], "energy_above_that_mixture_meV_per_atom": 48}, "run_times": {"relaxation_and_ground_state": ["The learned potential PET-OMat, first guess at the structure, which DFT may not use (4 atoms): 9 s on 4 vCPUs (AMD EPYC).", "r²SCAN single point, 11 runs: from 5 s (4 atoms, 648 k-points, light settings) to 34 s (16 atoms, 162 k-points, spin-polarised, light settings) on 4 vCPUs, summing to 2.6 min.", "r²SCAN single point, 3 runs (spin-polarised): from 17 s (16 atoms, 192 k-points, light settings) to 38 s (16 atoms, 968 k-points) on 16 vCPUs, summing to 76 s.", "r²SCAN relaxation, 2 runs (4 atoms, 576 k-points): 17 s (6 steps) and 18 s (spin-polarised, 5 steps) on 4 vCPUs.", "r²SCAN relaxation, 5 runs: from 11 s (4 atoms, 3,872 k-points, 4 steps) to 67 s (16 atoms, 968 k-points, spin-polarised, 4 steps) on 16 vCPUs (AMD EPYC), summing to 2.2 min.", "r²SCAN relaxation, 2 runs (8 atoms, 288 k-points, spin-polarised, 6 steps): 2.5 to 2.7 min each on 16 vCPUs (AMD EPYC).", "r²SCAN single point with band energies (4 atoms, 3,872 k-points, bands at 286 k-points, spin-polarised): 15 s on 16 vCPUs (AMD EPYC).", "Together these used 2.6 vCPU-hours."]}}